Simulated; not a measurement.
{"material": "WSi₂ on GaAs(110)", "family": "semiconductors under one contact", "design": {"semiconductor": "GaAs", "face": "(110)", "contact": "WSi2"}, "name": "WSi₂ on GaAs(110)", "semiconductor": "GaAs", "semiconductor_face": "(110)", "contact": "WSi2", "contact_structure": "MoSi₂ type", "contact_space_group": "I4/mmm", "spin": "none, so any magnetic order is left out", "terminating_element": null, "segregated_element": null, "method": "Periodic cells of alternating semiconductor and contact, each with two interfaces and its own orientation of the contact, which takes the strain. The learned potential PET-MAD chose each cell's endings and arrangement. Our DFT code then relaxed all but the semiconductor's middle in r²SCAN (PAW, 480 eV). A barrier joins r²SCAN's Fermi level to the bulk's HSE06 band edges through the electrostatic potential in that middle, with spin–orbit coupling in the valence edge. It and the interface energy are means of the cell's two interfaces. The interface energy is against the bulk semiconductor and the strained contact, whose strain energy is the learned potential's, at the chemical potentials given, which are in the middle of any range that is left free, and against the pure element for any added atoms. That with no reservoir has each cell at the potentials that favour it least, of those that the two crystals allow. A relaxation has settled once its forces are under 0.12 eV/Å and the next step promises under 0.03 eV, or once they are under 0.35 eV/Å and two steps have gained under 0.03 eV.", "check_against_measurements": {"summary": "The calculated electron barriers were compared with 84 published values, for cleanly laid metals and a few silicides on 16 semiconductors, and their difference between two semiconductors under one contact was 0.42 eV off (root mean square), or 0.38 eV without two partly finished cases. Diamond, SiC, GaN and ZnO were then set aside, as their barriers had been 0.6 to 1.2 eV off in separate checks of changing the contact, and on the other eleven it was 0.30 eV off, against 0.58 eV for predicting none, with barriers that were 0.16 eV too low on average, and nearly 0.4 eV on ZnS, ZnTe and CdTe. The difference between two contacts on one III–V crystal was worse than predicting none, and so was that between two nitrides or other such compounds on Si or Ge. On Ge, counting a later comparison, six of the seven contacts that were calculated under 0.35 eV measure 0.49 to 0.60. The ordered alloys, InAs, GaSb, AlSb, AlP, BP, BAs, BeTe, CdSe, the polar faces of CdS, compound contacts on any of these but Si and Ge, hole barriers, interface energies and the effect of changing the face are unchecked.", "properties": {"electron barrier": {"bar": "missed, with an error in a change of 0.42 eV, against a bar of 0.40 and 1.50 for predicting no change, once two partly finished cases are counted", "least_change_taken_as_resolved": "0.45 eV"}}, "failed": {"a barrier's change between two contacts on one III–V crystal": "an error in a change of 0.22 eV, against a bar of 0.40 and 0.17 for predicting no change", "a barrier's change between two nitrides or other such compounds on Si or Ge": "an error in a change of 0.36 eV, against a bar of 0.40 and 0.26 for predicting no change"}}, "notes": ["arsenic's chemical potential is against its layers as r²SCAN relaxed them, which lie much further apart than in grey arsenic", "every interface is clean and at 0 K; the search lets the outer 3 to 4 Å of each crystal mix, which for a reactive metal can take up most or all of the contact, as that may be only 11 Å thick", "the search is short and can miss the lowest arrangement, and the barriers have no image lowering or band bending", "the k-mesh is shifted to leave out the zone's centre, so states at a band's very edge aren't sampled; a negative barrier means that the Fermi level lies in the band, and its size is rough", "VASP supplied the band edges' small steps from the k-mesh to the true extrema, and the spin–orbit shift"], "electron_barrier_eV": 0.59, "hole_barrier_eV": 0.63, "hse06_band_gap_eV": 1.23, "interface_energy_J_per_m2": 1.96, "interface_energy_with_no_reservoir_J_per_m2": 1.97, "values_are": "means over the cells", "cells_without_a_result": 0, "barrier_standard_error_eV": 0.07, "barrier_standard_error_is": "from the 0.14 eV by which such a contact's cells usually scatter", "chemical_potentials_against_the_elements_eV": {"Ga": -0.45, "As": -0.45, "W": -0.47, "Si": -0.23}, "cells": [{"contact_face": "(110)", "contact_strains_percent": [2.2, 0.4], "area_angstrom2": 90.9, "formula": "As52Ga52Si60W30", "electron_barrier_eV": 0.71, "hole_barrier_eV": 0.51, "interface_energy_J_per_m2": 1.92, "k_mesh": [4, 2, 1], "largest_force_eV_per_angstrom": 0.068, "relaxation_settled": true, "thickest_mixed_layer_angstrom": 0.0, "contact_atoms": 90, "contact_atoms_over_3.6_angstrom_from_the_semiconductors": 60, "structure_from_the_learned_potential": {"lattice_angstrom": [[-8.019, 0.0, 0.0], [-4.01, -11.341, 0.0], [-2.022, -3.419, 39.989]], "species": ["Si", "Si", "Si", "Si", "Si", "Si", "Si", "Si", "Si", "Si", "W", "W", "W", "W", "W", "Si", "Si", "W", "Si", "W", "W", "Si", "W", "Si", "Si", "Si", "Si", "Si", "W", "Si", "As", "Ga", "Ga", "Ga", "Ga", "As", "As", "As", "As", "As", "As", "Ga", "Ga", "Ga", "As", "Ga", "Ga", "Ga", "Ga", "Ga", "As", "As", "As", "As", "Ga", "As", "Ga", "As", "Ga", "As", "Ga", "As", "Ga", "As", "Ga", "As", "Ga", "As", "Ga", "As", "Ga", "As", "Ga", "As", "Ga", "As", "Ga", "As", "Ga", "As", "Ga", "As", "Ga", "As", "Ga", "As", "Ga", "As", "Ga", "As", "Ga", "As", "Ga", "As", "Ga", "As", "Ga", "As", "Ga", "As", "Ga", "As", "Ga", "As", "Ga", "As", "Ga", "As", "Ga", "As", "As", "As", "As", "As", "Ga", "Ga", "Ga", "Ga", "Ga", "As", "Ga", "Ga", "Ga", "As", "As", "As", "As", "As", "As", "Ga", "Ga", "Ga", "Ga", "As", "Si", "W", "Si", "Si", "Si", "Si", "Si", "W", "Si", "W", "W", "Si", "W", "Si", "Si", "W", "W", "W", "W", "W", "Si", "Si", "Si", "Si", "Si", "Si", "Si", "Si", "Si", "Si", "Si", "Si", "Si", "Si", "Si", "W", "W", "W", "W", "W", "Si", "Si", "Si", "Si", "Si", "Si", "Si", "Si", "Si", "Si", "W", "W", "W", "W", "W", "Si", "Si", "Si", "Si", "Si"], "cartesian_positions_angstrom": [[-6.566, -2.804, -16.621], [-3.886, -7.317, -16.618], [-10.572, -9.605, -16.607], [-2.555, -5.063, -16.604], [-7.886, -5.052, -16.597], [-7.88, -9.585, -16.59], [-2.547, -0.526, -16.595], [-3.874, -2.782, -16.599], [-7.884, -0.511, -16.591], [-6.568, -7.337, -16.587], [-5.218, -5.056, -16.664], [-5.23, -0.496, -16.648], [-5.203, -9.619, -16.638], [-1.224, -2.803, -16.636], [-9.232, -7.312, -16.622], [-5.862, -1.649, -14.465], [-9.876, -8.464, -14.447], [-7.187, -3.885, -14.442], [-4.578, -8.487, -14.418], [-7.198, -8.476, -14.412], [-3.287, -6.227, -14.432], [-8.586, -1.672, -14.395], [-3.221, -1.644, -14.418], [-5.911, -6.135, -14.365], [-4.558, -3.976, -14.344], [-1.867, -3.962, -14.292], [-8.564, -10.735, -14.297], [-5.889, -10.713, -14.287], [-11.234, -10.747, -14.302], [-8.587, -6.119, -14.181], [-8.422, -7.406, -12.138], [-1.738, -2.535, -12.086], [-6.231, -3.059, -12.043], [-6.017, -8.427, -12.033], [-10.561, -8.99, -12.022], [-3.978, -6.98, -11.984], [-7.714, -0.986, -11.97], [-4.062, -1.638, -11.948], [-1.875, -4.201, -10.196], [-6.057, -9.883, -10.044], [-6.025, -4.325, -9.973], [-7.987, -5.768, -10.107], [-4.011, -0.028, -10.078], [-3.926, -5.577, -10.028], [-10.02, -9.981, -9.876], [-8.058, 0.097, -9.839], [-1.997, -2.887, -8.063], [-6.018, -8.485, -8.02], [-6.021, -2.835, -8.013], [-10.017, -8.47, -7.978], [-3.992, -1.444, -8.048], [-8.024, -7.083, -8.031], [-3.993, -7.055, -8.041], [-8.047, -1.452, -7.98], [-8.019, -5.671, -6.015], [-10.024, -9.924, -6.015], [-4.01, -5.671, -6.015], [-6.015, -9.924, -6.015], [-4.01, 0.0, -6.015], [-6.015, -4.253, -6.015], [0.0, 0.0, -6.015], [-2.005, -4.253, -6.015], [-6.015, -2.835, -4.01], [-8.019, -7.088, -4.01], [-2.005, -2.835, -4.01], [-4.01, -7.088, -4.01], [-6.015, -8.506, -4.01], [-4.01, -1.418, -4.01], [-10.024, -8.506, -4.01], [-8.019, -1.418, -4.01], [-4.01, 0.0, -2.005], [-6.015, -4.253, -2.005], [0.0, 0.0, -2.005], [-2.005, -4.253, -2.005], [-4.01, -5.671, -2.005], [-6.015, -9.924, -2.005], [-8.019, -5.671, -2.005], [-10.024, -9.924, -2.005], [-6.015, -8.506, 0.0], [-4.01, -1.418, 0.0], [-10.024, -8.506, 0.0], [-8.019, -1.418, 0.0], [-2.005, -2.835, 0.0], [-4.01, -7.088, 0.0], [-6.015, -2.835, 0.0], [-8.019, -7.088, 0.0], [-4.01, -5.671, 2.005], [-6.015, -9.924, 2.005], [-8.019, -5.671, 2.005], [-10.024, -9.924, 2.005], [0.0, 0.0, 2.005], [-2.005, -4.253, 2.005], [-4.01, 0.0, 2.005], [-6.015, -4.253, 2.005], [-2.005, -2.835, 4.01], [-4.01, -7.088, 4.01], [-6.015, -2.835, 4.01], [-8.019, -7.088, 4.01], [-10.024, -8.506, 4.01], [-8.019, -1.418, 4.01], [-6.015, -8.506, 4.01], [-4.01, -1.418, 4.01], [0.0, 0.0, 6.015], [-2.005, -4.253, 6.015], [-4.01, 0.0, 6.015], [-6.015, -4.253, 6.015], [-8.019, -5.671, 6.015], [-10.024, -9.924, 6.015], [-4.01, -5.671, 6.015], [-6.015, -9.924, 6.015], [-8.052, -1.452, 7.98], [-3.998, -7.054, 8.04], [-8.028, -7.081, 8.032], [-3.997, -1.446, 8.046], [-10.021, -8.469, 7.978], [-6.027, -2.836, 8.014], [-6.024, -8.483, 8.019], [-2.001, -2.889, 8.064], [-8.065, 0.098, 9.838], [-10.028, -9.98, 9.879], [-3.938, -5.576, 10.026], [-4.016, -0.025, 10.071], [-7.994, -5.767, 10.108], [-6.035, -4.322, 9.981], [-6.063, -9.883, 10.041], [-1.886, -4.204, 10.197], [-4.072, -1.629, 11.945], [-7.733, -0.99, 11.964], [-3.992, -6.985, 11.979], [-10.561, -8.98, 12.019], [-6.03, -8.433, 12.032], [-6.24, -3.053, 12.047], [-1.756, -2.531, 12.08], [-8.43, -7.402, 12.136], [-8.605, -6.123, 14.182], [-11.246, -10.754, 14.305], [-5.906, -10.72, 14.293], [-1.884, -3.964, 14.288], [-8.579, -10.742, 14.302], [-4.57, -3.983, 14.35], [-5.927, -6.143, 14.367], [-3.236, -1.65, 14.417], [-8.599, -1.68, 14.397], [-3.301, -6.235, 14.431], [-7.213, -8.481, 14.41], [-4.593, -8.496, 14.42], [-7.2, -3.888, 14.443], [-9.893, -8.471, 14.445], [-5.877, -1.656, 14.468], [-9.249, -7.322, 16.62], [-1.24, -2.812, 16.636], [-5.221, -9.628, 16.64], [-5.247, -0.506, 16.651], [-5.235, -5.066, 16.664], [-6.587, -7.348, 16.588], [-7.901, -0.519, 16.591], [-3.891, -2.791, 16.598], [-2.566, -0.537, 16.596], [-7.897, -9.594, 16.588], [-7.902, -5.061, 16.594], [-2.573, -5.073, 16.603], [-3.903, -7.325, 16.617], [-10.591, -9.616, 16.608], [-6.584, -2.814, 16.623], [-5.897, -1.652, 18.871], [-1.891, -3.926, 18.868], [-9.906, -8.456, 18.859], [-5.901, -6.195, 18.868], [-5.899, -10.732, 18.868], [-7.247, -3.933, 18.87], [-3.235, -6.204, 18.874], [-11.254, -10.739, 18.873], [-7.244, -8.472, 18.863], [-3.238, -1.664, 18.87], [-8.584, -10.745, 18.874], [-8.587, -1.676, 18.869], [-8.587, -6.211, 18.862], [-4.575, -3.943, 18.872], [-4.577, -8.483, 18.869], [-7.901, -0.518, 21.127], [-3.893, -2.794, 21.118], [-3.896, -7.331, 21.12], [-7.903, -5.058, 21.118], [-7.905, -9.599, 21.119], [-1.23, -2.802, 21.118], [-5.243, -5.069, 21.12], [-5.241, -9.61, 21.114], [-9.252, -7.339, 21.117], [-5.237, -0.535, 21.127], [-10.591, -9.615, 21.126], [-2.572, -0.547, 21.12], [-2.573, -5.081, 21.126], [-6.578, -2.808, 21.12], [-6.58, -7.348, 21.116]]}, "structure_relaxed_in_r2scan": {"lattice_angstrom": [[-8.019, 0.0, 0.0], [-4.01, -11.341, 0.0], [-2.046, -3.4, 39.99]], "species": ["Si", "Si", "Si", "Si", "Si", "Si", "Si", "Si", "Si", "Si", "W", "W", "W", "W", "W", "Si", "Si", "W", "Si", "W", "W", "Si", "W", "Si", "Si", "Si", "Si", "Si", "W", "Si", "As", "Ga", "Ga", "Ga", "Ga", "As", "As", "As", "As", "As", "As", "Ga", "Ga", "Ga", "As", "Ga", "Ga", "Ga", "Ga", "Ga", "As", "As", "As", "As", "Ga", "As", "Ga", "As", "Ga", "As", "Ga", "As", "Ga", "As", "Ga", "As", "Ga", "As", "Ga", "As", "Ga", "As", "Ga", "As", "Ga", "As", "Ga", "As", "Ga", "As", "Ga", "As", "Ga", "As", "Ga", "As", "Ga", "As", "Ga", "As", "Ga", "As", "Ga", "As", "Ga", "As", "Ga", "As", "Ga", "As", "Ga", "As", "Ga", "As", "Ga", "As", "Ga", "As", "Ga", "As", "As", "As", "As", "As", "Ga", "Ga", "Ga", "Ga", "Ga", "As", "Ga", "Ga", "Ga", "As", "As", "As", "As", "As", "As", "Ga", "Ga", "Ga", "Ga", "As", "Si", "W", "Si", "Si", "Si", "Si", "Si", "W", "Si", "W", "W", "Si", "W", "Si", "Si", "W", "W", "W", "W", "W", "Si", "Si", "Si", "Si", "Si", "Si", "Si", "Si", "Si", "Si", "Si", "Si", "Si", "Si", "Si", "W", "W", "W", "W", "W", "Si", "Si", "Si", "Si", "Si", "Si", "Si", "Si", "Si", "Si", "W", "W", "W", "W", "W", "Si", "Si", "Si", "Si", "Si"], "cartesian_positions_angstrom": [[-6.512, -2.831, -16.613], [-3.85, -7.343, -16.604], [-10.527, -9.638, -16.575], [-2.51, -5.088, -16.594], [-7.835, -5.094, -16.604], [-7.832, -9.618, -16.582], [-2.502, -0.556, -16.59], [-3.824, -2.814, -16.594], [-7.831, -0.534, -16.565], [-6.529, -7.362, -16.581], [-5.179, -5.087, -16.664], [-5.18, -0.528, -16.621], [-5.156, -9.647, -16.624], [-1.16, -2.833, -16.605], [-9.185, -7.341, -16.606], [-5.795, -1.698, -14.413], [-9.859, -8.486, -14.406], [-7.124, -3.925, -14.456], [-4.556, -8.506, -14.371], [-7.162, -8.503, -14.408], [-3.258, -6.246, -14.455], [-8.523, -1.685, -14.339], [-3.158, -1.694, -14.445], [-5.875, -6.168, -14.362], [-4.515, -4.007, -14.371], [-1.813, -3.974, -14.25], [-8.508, -10.762, -14.269], [-5.856, -10.746, -14.33], [-11.199, -10.759, -14.255], [-8.578, -6.095, -14.177], [-8.453, -7.43, -12.207], [-1.867, -2.462, -12.096], [-6.387, -3.076, -12.059], [-6.018, -8.335, -12.015], [-10.642, -9.051, -12.022], [-3.957, -6.964, -11.996], [-7.786, -0.977, -11.949], [-4.212, -1.606, -11.985], [-1.908, -4.17, -10.204], [-6.088, -9.837, -10.045], [-6.044, -4.306, -9.992], [-8.009, -5.756, -10.091], [-4.028, -0.017, -10.092], [-3.947, -5.57, -10.031], [-10.034, -9.966, -9.862], [-8.096, 0.127, -9.824], [-2.006, -2.877, -8.063], [-6.042, -8.472, -8.015], [-6.028, -2.835, -8.02], [-10.042, -8.46, -7.97], [-4.0, -1.435, -8.057], [-8.049, -7.073, -8.02], [-4.014, -7.042, -8.037], [-8.054, -1.444, -7.98], [-8.019, -5.671, -6.015], [-10.024, -9.924, -6.015], [-4.01, -5.671, -6.015], [-6.015, -9.924, -6.015], [-4.01, 0.0, -6.015], [-6.015, -4.253, -6.015], [0.0, 0.0, -6.015], [-2.005, -4.253, -6.015], [-6.015, -2.835, -4.01], [-8.019, -7.088, -4.01], [-2.005, -2.835, -4.01], [-4.01, -7.088, -4.01], [-6.015, -8.506, -4.01], [-4.01, -1.418, -4.01], [-10.024, -8.506, -4.01], [-8.019, -1.418, -4.01], [-4.01, 0.0, -2.005], [-6.015, -4.253, -2.005], [0.0, 0.0, -2.005], [-2.005, -4.253, -2.005], [-4.01, -5.671, -2.005], [-6.015, -9.924, -2.005], [-8.019, -5.671, -2.005], [-10.024, -9.924, -2.005], [-6.015, -8.506, 0.0], [-4.01, -1.418, 0.0], [-10.024, -8.506, 0.0], [-8.019, -1.418, 0.0], [-2.005, -2.835, 0.0], [-4.01, -7.088, 0.0], [-6.015, -2.835, 0.0], [-8.019, -7.088, 0.0], [-4.01, -5.671, 2.005], [-6.015, -9.924, 2.005], [-8.019, -5.671, 2.005], [-10.024, -9.924, 2.005], [0.0, 0.0, 2.005], [-2.005, -4.253, 2.005], [-4.01, 0.0, 2.005], [-6.015, -4.253, 2.005], [-2.005, -2.835, 4.01], [-4.01, -7.088, 4.01], [-6.015, -2.835, 4.01], [-8.019, -7.088, 4.01], [-10.024, -8.506, 4.01], [-8.019, -1.418, 4.01], [-6.015, -8.506, 4.01], [-4.01, -1.418, 4.01], [0.0, 0.0, 6.015], [-2.005, -4.253, 6.015], [-4.01, 0.0, 6.015], [-6.015, -4.253, 6.015], [-8.019, -5.671, 6.015], [-10.024, -9.924, 6.015], [-4.01, -5.671, 6.015], [-6.015, -9.924, 6.015], [-8.061, -1.445, 7.98], [-4.022, -7.044, 8.036], [-8.056, -7.075, 8.019], [-4.007, -1.436, 8.056], [-10.05, -8.462, 7.972], [-6.035, -2.837, 8.022], [-6.049, -8.473, 8.015], [-2.014, -2.878, 8.064], [-8.109, 0.124, 9.826], [-10.047, -9.968, 9.865], [-3.962, -5.574, 10.032], [-4.042, -0.02, 10.091], [-8.023, -5.761, 10.091], [-6.059, -4.309, 9.994], [-6.102, -9.84, 10.046], [-1.922, -4.176, 10.204], [-4.226, -1.613, 11.976], [-7.808, -0.98, 11.953], [-3.984, -6.968, 11.998], [-10.671, -9.055, 12.023], [-6.044, -8.341, 12.018], [-6.403, -3.077, 12.06], [-1.891, -2.469, 12.096], [-8.482, -7.434, 12.212], [-8.607, -6.096, 14.179], [-11.231, -10.762, 14.257], [-5.888, -10.748, 14.332], [-1.844, -3.975, 14.253], [-8.54, -10.767, 14.274], [-4.547, -4.008, 14.373], [-5.907, -6.17, 14.364], [-3.192, -1.694, 14.448], [-8.556, -1.689, 14.341], [-3.29, -6.247, 14.457], [-7.194, -8.504, 14.411], [-4.588, -8.508, 14.375], [-7.156, -3.926, 14.457], [-9.892, -8.49, 14.406], [-5.826, -1.697, 14.418], [-9.221, -7.341, 16.604], [-1.194, -2.833, 16.611], [-5.193, -9.648, 16.628], [-5.216, -0.528, 16.626], [-5.216, -5.085, 16.665], [-6.564, -7.363, 16.583], [-7.867, -0.535, 16.569], [-3.858, -2.814, 16.596], [-2.538, -0.557, 16.594], [-7.869, -9.619, 16.585], [-7.87, -5.093, 16.605], [-2.546, -5.088, 16.597], [-3.886, -7.343, 16.607], [-10.563, -9.638, 16.577], [-6.549, -2.83, 16.615], [-5.87, -1.67, 18.864], [-1.859, -3.939, 18.863], [-9.884, -8.478, 18.85], [-5.875, -6.214, 18.867], [-5.874, -10.749, 18.868], [-7.218, -3.946, 18.881], [-3.205, -6.222, 18.877], [-11.225, -10.757, 18.865], [-7.22, -8.49, 18.868], [-3.202, -1.682, 18.877], [-8.56, -10.766, 18.87], [-8.558, -1.691, 18.859], [-8.567, -6.23, 18.863], [-4.548, -3.957, 18.872], [-4.55, -8.498, 18.867], [-7.878, -0.537, 21.139], [-3.868, -2.809, 21.129], [-3.866, -7.342, 21.134], [-7.878, -5.071, 21.13], [-7.884, -9.617, 21.125], [-1.2, -2.814, 21.13], [-5.208, -5.084, 21.121], [-5.214, -9.625, 21.114], [-9.228, -7.35, 21.112], [-5.214, -0.55, 21.124], [-10.574, -9.633, 21.124], [-2.546, -0.559, 21.128], [-2.544, -5.093, 21.139], [-6.556, -2.823, 21.125], [-6.558, -7.36, 21.121]]}}, {"contact_face": "(001)", "contact_strains_percent": [1.9, -3.9], "area_angstrom2": 90.9, "formula": "As60Ga60Si72W36", "electron_barrier_eV": 0.54, "hole_barrier_eV": 0.69, "interface_energy_J_per_m2": 2.04, "k_mesh": [4, 4, 1], "largest_force_eV_per_angstrom": 0.066, "relaxation_settled": true, "thickest_mixed_layer_angstrom": 0.0, "contact_atoms": 108, "contact_atoms_over_3.6_angstrom_from_the_semiconductors": 90, "structure_from_the_learned_potential": {"lattice_angstrom": [[8.019, 5.671, 0.0], [-8.019, 5.671, 0.0], [-2.694, -0.953, 47.042]], "species": ["Si", "Si", "Si", "Si", "Si", "Si", "Si", "Si", "Si", "W", "W", "W", "W", "W", "W", "W", "W", "W", "Si", "Si", "Si", "Si", "Si", "Si", "Si", "Si", "Si", "As", "As", "Ga", "Ga", "As", "Ga", "As", "Ga", "Ga", "As", "Ga", "As", "Ga", "Ga", "As", "As", "As", "As", "As", "As", "Ga", "Ga", "Ga", "Ga", "Ga", "Ga", "Ga", "Ga", "As", "As", "As", "As", "Ga", "As", "Ga", "As", "Ga", "As", "Ga", "As", "Ga", "As", "Ga", "As", "Ga", "As", "Ga", "As", "Ga", "As", "Ga", "As", "Ga", "As", "Ga", "As", "Ga", "As", "Ga", "As", "Ga", "As", "Ga", "As", "Ga", "As", "Ga", "As", "Ga", "As", "Ga", "As", "Ga", "As", "Ga", "As", "Ga", "As", "Ga", "As", "Ga", "As", "Ga", "As", "Ga", "As", "Ga", "As", "As", "As", "As", "As", "Ga", "Ga", "Ga", "Ga", "Ga", "Ga", "Ga", "Ga", "As", "As", "As", "As", "As", "As", "Ga", "Ga", "As", "Ga", "As", "Ga", "Ga", "As", "Ga", "As", "Ga", "Ga", "As", "As", "Si", "Si", "Si", "Si", "Si", "Si", "Si", "Si", "Si", "W", "W", "W", "W", "W", "W", "W", "W", "W", "Si", "Si", "Si", "Si", "Si", "Si", "Si", "Si", "Si", "Si", "Si", "Si", "Si", "Si", "Si", "Si", "Si", "Si", "W", "W", "W", "W", "W", "W", "W", "W", "W", "Si", "Si", "Si", "Si", "Si", "Si", "Si", "Si", "Si", "Si", "Si", "Si", "Si", "Si", "Si", "Si", "Si", "Si", "W", "W", "W", "W", "W", "W", "W", "W", "W", "Si", "Si", "Si", "Si", "Si", "Si", "Si", "Si", "Si"], "cartesian_positions_angstrom": [[3.018, 3.437, -18.946], [4.804, 5.958, -18.945], [-6.774, 6.589, -18.94], [-2.298, 7.21, -18.943], [2.125, 7.856, -18.939], [0.325, 5.338, -18.939], [-1.444, 2.805, -18.93], [-4.105, 4.692, -18.928], [-0.534, 9.742, -18.913], [-4.509, 6.905, -17.724], [2.537, 5.644, -17.714], [7.033, 6.272, -17.689], [0.764, 3.132, -17.682], [-2.752, 9.42, -17.682], [4.334, 8.15, -17.677], [-0.091, 7.55, -17.675], [-1.889, 4.999, -17.664], [1.698, 10.072, -17.658], [3.015, 3.433, -16.409], [4.743, 5.886, -16.38], [-6.674, 6.684, -16.352], [0.314, 5.3, -16.346], [-2.276, 7.256, -16.337], [2.122, 7.861, -16.322], [-4.111, 4.68, -16.312], [-1.503, 2.706, -16.288], [-0.511, 9.816, -16.246], [-6.15, 6.735, -14.001], [-1.74, 1.658, -13.993], [-0.192, 11.02, -14.028], [4.19, 5.981, -14.017], [2.079, 7.232, -13.98], [-4.056, 5.418, -13.998], [-2.088, 6.926, -13.969], [0.088, 5.746, -13.992], [1.984, 2.822, -12.174], [4.013, 4.287, -12.197], [-2.075, 8.466, -12.04], [0.064, 4.315, -12.018], [2.003, 8.557, -11.947], [-1.917, 2.907, -11.937], [-0.077, 9.835, -11.929], [-3.985, 4.206, -11.916], [-6.008, 7.107, -10.092], [6.022, 7.071, -10.016], [-2.021, 7.072, -10.02], [2.025, 7.076, -10.004], [4.011, 5.635, -10.091], [0.004, 11.347, -10.006], [0.023, 5.692, -9.997], [-4.019, 5.682, -9.986], [2.008, 2.829, -8.044], [-2.004, 8.51, -8.024], [-2.01, 2.832, -8.017], [2.014, 8.505, -8.009], [4.011, 4.254, -8.048], [-0.0, 4.246, -8.018], [0.01, 9.922, -8.012], [-4.012, 4.252, -8.001], [-4.01, 5.671, -6.015], [2.005, 7.088, -6.015], [0.0, 0.0, -6.015], [-2.005, 7.088, -6.015], [0.0, 5.671, -6.015], [-2.005, 1.418, -6.015], [4.01, 5.671, -6.015], [2.005, 1.418, -6.015], [-2.005, 8.506, -4.01], [-4.01, 4.253, -4.01], [2.005, 2.835, -4.01], [0.0, 9.924, -4.01], [2.005, 8.506, -4.01], [0.0, 4.253, -4.01], [-2.005, 2.835, -4.01], [4.01, 4.253, -4.01], [-8.019, 5.671, -2.005], [-2.005, 7.088, -2.005], [4.01, 5.671, -2.005], [2.005, 1.418, -2.005], [-4.01, 5.671, -2.005], [2.005, 7.088, -2.005], [0.0, 5.671, -2.005], [6.015, 7.088, -2.005], [2.005, 2.835, 0.0], [0.0, 9.924, 0.0], [-2.005, 2.835, 0.0], [4.01, 4.253, 0.0], [-2.005, 8.506, 0.0], [-4.01, 4.253, 0.0], [2.005, 8.506, 0.0], [0.0, 4.253, 0.0], [4.01, 5.671, 2.005], [-6.015, 7.088, 2.005], [0.0, 5.671, 2.005], [-2.005, 1.418, 2.005], [0.0, 0.0, 2.005], [-2.005, 7.088, 2.005], [-4.01, 5.671, 2.005], [2.005, 7.088, 2.005], [-2.005, 2.835, 4.01], [4.01, 4.253, 4.01], [2.005, 8.506, 4.01], [0.0, 4.253, 4.01], [2.005, 2.835, 4.01], [0.0, 9.924, 4.01], [-2.005, 8.506, 4.01], [-4.01, 4.253, 4.01], [0.0, 5.671, 6.015], [-2.005, 1.418, 6.015], [-4.01, 5.671, 6.015], [2.005, 7.088, 6.015], [4.01, 5.671, 6.015], [-6.015, 7.088, 6.015], [0.0, 0.0, 6.015], [-2.005, 7.088, 6.015], [-0.007, 4.252, 8.001], [-4.004, 4.25, 8.012], [4.004, 4.245, 8.017], [-0.004, 9.923, 8.047], [-2.0, 2.834, 8.009], [1.995, 2.831, 8.017], [2.001, 8.509, 8.024], [-2.007, 8.498, 8.044], [-0.018, 5.681, 9.985], [4.025, 5.69, 9.996], [-4.015, 5.676, 10.008], [-0.006, 11.305, 10.089], [6.026, 7.076, 10.005], [1.982, 7.07, 10.022], [-6.016, 7.07, 10.017], [-2.007, 7.106, 10.092], [0.011, 4.204, 11.916], [-4.102, 4.163, 11.933], [2.08, 2.909, 11.935], [-2.021, 2.885, 11.949], [4.064, 4.314, 12.018], [1.921, 8.463, 12.041], [-0.008, 9.958, 12.196], [-2.036, 8.492, 12.174], [4.088, 5.74, 13.991], [1.912, 6.919, 13.971], [-0.055, 5.413, 13.997], [6.079, 7.225, 13.982], [-7.846, 5.981, 14.014], [-4.212, 5.349, 14.029], [-5.756, 7.332, 13.994], [-2.148, 6.73, 14.005], [-4.538, 4.141, 16.244], [2.488, 2.697, 16.284], [-0.114, 4.673, 16.311], [-1.906, 2.181, 16.318], [1.719, 7.249, 16.334], [4.307, 5.291, 16.343], [-2.681, 6.684, 16.349], [-7.307, 5.872, 16.372], [-1.015, 9.099, 16.401], [-2.33, 4.395, 17.658], [2.104, 4.991, 17.667], [3.902, 7.542, 17.673], [0.307, 2.472, 17.675], [1.238, 9.412, 17.683], [-3.264, 8.795, 17.683], [-5.014, 6.264, 17.689], [6.529, 5.636, 17.717], [-0.517, 6.898, 17.721], [-4.564, 4.064, 18.91], [-0.115, 4.685, 18.925], [2.547, 2.797, 18.925], [4.317, 5.33, 18.936], [-1.903, 2.179, 18.934], [1.692, 7.202, 18.938], [-2.783, 6.582, 18.935], [-7.244, 5.95, 18.94], [-1.011, 9.1, 18.944], [3.896, 7.534, 20.245], [-2.343, 4.379, 20.24], [-0.554, 6.894, 20.251], [6.558, 5.639, 20.252], [0.324, 2.485, 20.245], [2.106, 5.001, 20.244], [1.228, 9.415, 20.246], [-5.017, 6.265, 20.242], [-3.244, 8.788, 20.246], [4.331, 5.324, 21.567], [-1.903, 2.175, 21.565], [-0.118, 4.691, 21.565], [-1.01, 9.104, 21.565], [-7.248, 5.952, 21.566], [2.551, 2.801, 21.562], [1.669, 7.212, 21.565], [-4.57, 4.064, 21.562], [-2.79, 6.584, 21.562], [3.892, 7.527, 22.852], [-2.345, 4.378, 22.849], [-0.562, 6.897, 22.848], [6.564, 5.637, 22.85], [0.327, 2.486, 22.851], [2.109, 5.005, 22.851], [1.22, 9.417, 22.849], [-5.018, 6.267, 22.847], [-3.237, 8.788, 22.85], [4.337, 5.322, 24.191], [-1.901, 2.172, 24.19], [-0.12, 4.691, 24.188], [-1.008, 9.104, 24.188], [-7.245, 5.952, 24.189], [2.556, 2.801, 24.189], [1.664, 7.211, 24.189], [-4.573, 4.061, 24.186], [-2.791, 6.583, 24.187], [-3.235, 8.789, 25.48], [6.564, 5.639, 25.48], [0.326, 2.487, 25.478], [-0.567, 6.901, 25.477], [1.218, 9.416, 25.476], [-5.015, 6.267, 25.477], [2.106, 5.006, 25.477], [3.886, 7.527, 25.481], [-2.353, 4.379, 25.476], [4.338, 5.319, 26.796], [-1.908, 2.172, 26.792], [-0.127, 4.694, 26.786], [-1.008, 9.105, 26.796], [-7.238, 5.949, 26.786], [2.563, 2.799, 26.791], [1.659, 7.211, 26.792], [-4.578, 4.056, 26.793], [-2.789, 6.589, 26.792]]}, "structure_relaxed_in_r2scan": {"lattice_angstrom": [[8.019, 5.671, 0.0], [-8.019, 5.671, 0.0], [-2.69, -0.942, 47.031]], "species": ["Si", "Si", "Si", "Si", "Si", "Si", "Si", "Si", "Si", "W", "W", "W", "W", "W", "W", "W", "W", "W", "Si", "Si", "Si", "Si", "Si", "Si", "Si", "Si", "Si", "As", "As", "Ga", "Ga", "As", "Ga", "As", "Ga", "Ga", "As", "Ga", "As", "Ga", "Ga", "As", "As", "As", "As", "As", "As", "Ga", "Ga", "Ga", "Ga", "Ga", "Ga", "Ga", "Ga", "As", "As", "As", "As", "Ga", "As", "Ga", "As", "Ga", "As", "Ga", "As", "Ga", "As", "Ga", "As", "Ga", "As", "Ga", "As", "Ga", "As", "Ga", "As", "Ga", "As", "Ga", "As", "Ga", "As", "Ga", "As", "Ga", "As", "Ga", "As", "Ga", "As", "Ga", "As", "Ga", "As", "Ga", "As", "Ga", "As", "Ga", "As", "Ga", "As", "Ga", "As", "Ga", "As", "Ga", "As", "Ga", "As", "Ga", "As", "As", "As", "As", "As", "Ga", "Ga", "Ga", "Ga", "Ga", "Ga", "Ga", "Ga", "As", "As", "As", "As", "As", "As", "Ga", "Ga", "As", "Ga", "As", "Ga", "Ga", "As", "Ga", "As", "Ga", "Ga", "As", "As", "Si", "Si", "Si", "Si", "Si", "Si", "Si", "Si", "Si", "W", "W", "W", "W", "W", "W", "W", "W", "W", "Si", "Si", "Si", "Si", "Si", "Si", "Si", "Si", "Si", "Si", "Si", "Si", "Si", "Si", "Si", "Si", "Si", "Si", "W", "W", "W", "W", "W", "W", "W", "W", "W", "Si", "Si", "Si", "Si", "Si", "Si", "Si", "Si", "Si", "Si", "Si", "Si", "Si", "Si", "Si", "Si", "Si", "Si", "W", "W", "W", "W", "W", "W", "W", "W", "W", "Si", "Si", "Si", "Si", "Si", "Si", "Si", "Si", "Si"], "cartesian_positions_angstrom": [[3.015, 3.423, -18.894], [4.795, 5.941, -18.93], [-6.762, 6.579, -18.932], [-2.277, 7.185, -18.936], [2.125, 7.85, -18.928], [0.307, 5.32, -18.922], [-1.466, 2.786, -18.922], [-4.114, 4.679, -18.913], [-0.521, 9.73, -18.907], [-4.487, 6.894, -17.696], [2.524, 5.631, -17.701], [7.042, 6.265, -17.666], [0.718, 3.11, -17.666], [-2.708, 9.39, -17.675], [4.325, 8.135, -17.657], [-0.068, 7.549, -17.651], [-1.915, 4.963, -17.652], [1.692, 10.067, -17.638], [3.008, 3.462, -16.295], [4.728, 5.84, -16.378], [-6.651, 6.663, -16.346], [0.259, 5.254, -16.321], [-2.214, 7.211, -16.326], [2.145, 7.945, -16.266], [-4.146, 4.572, -16.243], [-1.563, 2.703, -16.233], [-0.458, 9.816, -16.195], [-6.166, 6.723, -13.992], [-1.764, 1.671, -13.993], [-0.214, 11.0, -14.018], [4.158, 5.939, -14.051], [2.069, 7.254, -13.971], [-4.063, 5.417, -13.989], [-2.095, 6.924, -13.965], [0.094, 5.738, -13.993], [1.985, 2.819, -12.18], [4.01, 4.291, -12.181], [-2.079, 8.47, -12.032], [0.071, 4.323, -12.006], [2.003, 8.571, -11.934], [-1.916, 2.927, -11.932], [-0.081, 9.839, -11.907], [-3.987, 4.217, -11.904], [-6.008, 7.116, -10.088], [6.017, 7.079, -10.018], [-2.02, 7.076, -10.014], [2.023, 7.086, -9.996], [4.007, 5.639, -10.085], [0.005, 11.36, -9.996], [0.024, 5.698, -9.99], [-4.02, 5.691, -9.974], [2.008, 2.831, -8.042], [-2.001, 8.512, -8.022], [-2.011, 2.833, -8.016], [2.014, 8.51, -8.004], [4.012, 4.257, -8.042], [-0.002, 4.247, -8.015], [0.01, 9.926, -8.008], [-4.012, 4.254, -7.998], [-4.01, 5.671, -6.015], [2.005, 7.088, -6.015], [0.0, 0.0, -6.015], [-2.005, 7.088, -6.015], [0.0, 5.671, -6.015], [-2.005, 1.418, -6.015], [4.01, 5.671, -6.015], [2.005, 1.418, -6.015], [-2.005, 8.506, -4.01], [-4.01, 4.253, -4.01], [2.005, 2.835, -4.01], [0.0, 9.924, -4.01], [2.005, 8.506, -4.01], [0.0, 4.253, -4.01], [-2.005, 2.835, -4.01], [4.01, 4.253, -4.01], [-8.019, 5.671, -2.005], [-2.005, 7.088, -2.005], [4.01, 5.671, -2.005], [2.005, 1.418, -2.005], [-4.01, 5.671, -2.005], [2.005, 7.088, -2.005], [0.0, 5.671, -2.005], [6.015, 7.088, -2.005], [2.005, 2.835, 0.0], [0.0, 9.924, 0.0], [-2.005, 2.835, 0.0], [4.01, 4.253, 0.0], [-2.005, 8.506, 0.0], [-4.01, 4.253, 0.0], [2.005, 8.506, 0.0], [0.0, 4.253, 0.0], [4.01, 5.671, 2.005], [-6.015, 7.088, 2.005], [0.0, 5.671, 2.005], [-2.005, 1.418, 2.005], [0.0, 0.0, 2.005], [-2.005, 7.088, 2.005], [-4.01, 5.671, 2.005], [2.005, 7.088, 2.005], [-2.005, 2.835, 4.01], [4.01, 4.253, 4.01], [2.005, 8.506, 4.01], [0.0, 4.253, 4.01], [2.005, 2.835, 4.01], [0.0, 9.924, 4.01], [-2.005, 8.506, 4.01], [-4.01, 4.253, 4.01], [0.0, 5.671, 6.015], [-2.005, 1.418, 6.015], [-4.01, 5.671, 6.015], [2.005, 7.088, 6.015], [4.01, 5.671, 6.015], [-6.015, 7.088, 6.015], [0.0, 0.0, 6.015], [-2.005, 7.088, 6.015], [-0.006, 4.254, 7.998], [-4.003, 4.256, 8.009], [4.004, 4.247, 8.016], [-0.001, 9.927, 8.043], [-2.0, 2.839, 8.004], [1.994, 2.832, 8.017], [2.005, 8.511, 8.023], [-2.006, 8.501, 8.043], [-0.018, 5.69, 9.976], [4.026, 5.698, 9.992], [-4.012, 5.69, 9.998], [-0.01, 11.31, 10.085], [6.026, 7.087, 9.998], [1.982, 7.076, 10.016], [-6.02, 7.08, 10.02], [-2.006, 7.117, 10.091], [0.012, 4.218, 11.907], [-4.101, 4.17, 11.91], [2.084, 2.928, 11.935], [-2.017, 2.901, 11.937], [4.071, 4.324, 12.009], [1.92, 8.47, 12.034], [-0.01, 9.964, 12.182], [-2.034, 8.491, 12.183], [4.09, 5.74, 13.996], [1.901, 6.926, 13.97], [-0.066, 5.417, 13.993], [6.066, 7.255, 13.975], [-7.883, 5.94, 14.052], [-4.237, 5.331, 14.021], [-5.786, 7.345, 13.996], [-2.168, 6.725, 13.998], [-4.482, 4.148, 16.197], [2.436, 2.705, 16.237], [-0.154, 4.572, 16.246], [-1.88, 2.275, 16.27], [1.778, 7.213, 16.332], [4.253, 5.256, 16.324], [-2.662, 6.663, 16.351], [-7.322, 5.84, 16.381], [-1.01, 9.141, 16.296], [-2.333, 4.398, 17.641], [2.08, 4.965, 17.656], [3.926, 7.552, 17.656], [0.301, 2.466, 17.662], [1.287, 9.393, 17.679], [-3.305, 8.784, 17.67], [-5.005, 6.265, 17.671], [6.518, 5.634, 17.706], [-0.493, 6.896, 17.7], [-4.546, 4.062, 18.912], [-0.12, 4.681, 18.916], [2.529, 2.788, 18.926], [4.3, 5.323, 18.927], [-1.9, 2.182, 18.932], [1.716, 7.188, 18.94], [-2.769, 6.582, 18.935], [-7.251, 5.943, 18.935], [-1.01, 9.095, 18.897], [3.902, 7.529, 20.239], [-2.34, 4.377, 20.242], [-0.549, 6.9, 20.234], [6.556, 5.624, 20.237], [0.322, 2.478, 20.246], [2.105, 4.992, 20.24], [1.227, 9.406, 20.238], [-5.015, 6.259, 20.239], [-3.239, 8.787, 20.237], [4.33, 5.318, 21.56], [-1.901, 2.169, 21.56], [-0.114, 4.684, 21.559], [-1.006, 9.097, 21.557], [-7.245, 5.945, 21.554], [2.55, 2.793, 21.558], [1.672, 7.204, 21.559], [-4.562, 4.057, 21.557], [-2.786, 6.579, 21.551], [3.895, 7.52, 22.854], [-2.343, 4.372, 22.851], [-0.558, 6.891, 22.848], [6.565, 5.634, 22.85], [0.328, 2.481, 22.856], [2.11, 5.0, 22.854], [1.223, 9.411, 22.848], [-5.016, 6.262, 22.849], [-3.236, 8.784, 22.849], [4.339, 5.315, 24.185], [-1.901, 2.167, 24.188], [-0.118, 4.687, 24.187], [-1.006, 9.098, 24.179], [-7.242, 5.944, 24.185], [2.559, 2.794, 24.187], [1.664, 7.208, 24.184], [-4.572, 4.058, 24.181], [-2.787, 6.579, 24.181], [-3.224, 8.783, 25.478], [6.569, 5.633, 25.482], [0.329, 2.479, 25.478], [-0.566, 6.896, 25.474], [1.223, 9.41, 25.477], [-5.01, 6.261, 25.475], [2.11, 4.999, 25.483], [3.887, 7.519, 25.478], [-2.352, 4.375, 25.477], [4.341, 5.316, 26.796], [-1.905, 2.173, 26.798], [-0.126, 4.679, 26.799], [-1.004, 9.102, 26.793], [-7.232, 5.955, 26.8], [2.562, 2.792, 26.798], [1.658, 7.204, 26.79], [-4.578, 4.047, 26.795], [-2.782, 6.584, 26.796]]}}, {"contact_face": "(110)", "contact_strains_percent": [2.8, -0.1], "area_angstrom2": 90.9, "formula": "As56Ga56Si60W30", "electron_barrier_eV": 0.54, "hole_barrier_eV": 0.68, "interface_energy_J_per_m2": 1.91, "rough_electron_barriers_at_the_semiconductors_upper_and_lower_faces_from_the_field_in_its_middle_eV": [0.75, 0.33], "k_mesh": [4, 2, 1], "largest_force_eV_per_angstrom": 0.066, "relaxation_settled": true, "thickest_mixed_layer_angstrom": 0.0, "contact_atoms": 90, "contact_atoms_over_3.6_angstrom_from_the_semiconductors": 60, "structure_from_the_learned_potential": {"lattice_angstrom": [[-8.019, 0.0, 0.0], [-4.01, -11.341, 0.0], [2.074, -3.774, 41.992]], "species": ["Si", "Si", "Si", "Si", "Si", "Si", "Si", "Si", "W", "Si", "Si", "W", "W", "W", "W", "Si", "Si", "Si", "W", "Si", "Si", "Si", "W", "W", "W", "Si", "Si", "W", "Si", "Si", "As", "Ga", "Ga", "Ga", "Ga", "As", "As", "As", "As", "Ga", "Ga", "Ga", "As", "As", "As", "Ga", "As", "As", "As", "As", "Ga", "Ga", "Ga", "Ga", "Ga", "Ga", "Ga", "Ga", "As", "As", "As", "As", "Ga", "As", "Ga", "As", "Ga", "As", "Ga", "As", "Ga", "As", "Ga", "As", "Ga", "As", "Ga", "As", "Ga", "As", "Ga", "As", "Ga", "As", "Ga", "As", "Ga", "As", "Ga", "As", "Ga", "As", "Ga", "As", "Ga", "As", "Ga", "As", "Ga", "As", "Ga", "As", "Ga", "As", "Ga", "As", "Ga", "As", "Ga", "As", "Ga", "As", "Ga", "As", "Ga", "As", "Ga", "As", "As", "As", "As", "As", "Ga", "Ga", "Ga", "Ga", "Ga", "As", "Ga", "Ga", "Ga", "As", "As", "As", "As", "As", "As", "Ga", "Ga", "Ga", "Ga", "As", "Si", "Si", "Si", "Si", "W", "Si", "Si", "W", "W", "Si", "W", "Si", "W", "Si", "Si", "W", "W", "W", "Si", "Si", "W", "W", "Si", "Si", "Si", "Si", "Si", "Si", "Si", "Si", "Si", "Si", "Si", "Si", "Si", "Si", "Si", "Si", "Si", "Si", "W", "W", "W", "W", "W", "Si", "Si", "Si", "Si", "Si", "Si", "Si", "Si", "Si", "Si", "W", "W", "W", "W", "W"], "cartesian_positions_angstrom": [[-3.941, -9.261, -18.669], [-6.57, -9.264, -18.665], [-3.923, -4.726, -18.636], [-6.559, -4.726, -18.636], [-6.567, -0.202, -18.639], [-3.95, -0.2, -18.615], [-2.562, -6.992, -18.584], [-7.94, -2.466, -18.586], [-9.262, -4.723, -18.658], [-2.563, -2.465, -18.577], [-7.938, -6.992, -18.585], [-1.229, -0.208, -18.653], [-5.251, -2.457, -18.652], [-5.239, -6.99, -18.641], [-9.281, -9.262, -18.624], [-7.905, -4.717, -16.478], [-7.86, -9.235, -16.471], [-2.585, -0.218, -16.458], [-5.298, -9.295, -16.474], [-7.875, -0.186, -16.438], [-2.593, -4.76, -16.419], [-10.742, -9.253, -16.423], [-5.254, -4.712, -16.433], [-5.22, -0.173, -16.404], [-9.216, -6.987, -16.381], [-6.54, -7.009, -16.332], [-3.97, -2.463, -16.326], [-1.249, -2.476, -16.324], [-6.543, -2.443, -16.284], [-3.965, -7.036, -16.272], [-9.411, -9.176, -14.51], [-0.805, -0.865, -14.177], [-3.97, -0.052, -14.075], [-3.978, -5.422, -14.052], [-8.315, -5.858, -14.045], [-1.894, -3.957, -13.996], [-5.857, -9.987, -14.006], [-6.197, -4.424, -13.951], [-3.949, -7.06, -12.178], [-5.94, -8.516, -12.059], [-6.006, -2.868, -12.056], [-9.98, -8.452, -12.01], [-4.05, -1.395, -12.002], [-7.985, -1.46, -11.977], [-7.969, -7.122, -11.976], [-2.018, -2.772, -11.86], [-10.046, -9.927, -10.057], [-5.988, -4.275, -10.037], [-6.012, -9.908, -10.034], [-2.014, -4.295, -9.978], [-4.004, -5.713, -10.066], [-8.036, 0.012, -10.02], [-4.021, 0.024, -10.012], [-7.997, -5.668, -9.997], [-10.027, -8.5, -8.022], [-6.002, -2.844, -8.024], [-6.012, -8.507, -8.009], [-2.004, -2.833, -8.003], [-4.013, -7.094, -8.038], [-8.011, -1.423, -8.029], [-4.008, -1.41, -8.024], [-8.016, -7.095, -8.012], [-8.019, -5.671, -6.015], [-10.024, -9.924, -6.015], [-4.01, -5.671, -6.015], [-6.015, -9.924, -6.015], [-4.01, 0.0, -6.015], [-6.015, -4.253, -6.015], [0.0, 0.0, -6.015], [-2.005, -4.253, -6.015], [-6.015, -2.835, -4.01], [-8.019, -7.088, -4.01], [-2.005, -2.835, -4.01], [-4.01, -7.088, -4.01], [-6.015, -8.506, -4.01], [-4.01, -1.418, -4.01], [-10.024, -8.506, -4.01], [-8.019, -1.418, -4.01], [-4.01, 0.0, -2.005], [-6.015, -4.253, -2.005], [0.0, 0.0, -2.005], [-2.005, -4.253, -2.005], [-4.01, -5.671, -2.005], [-6.015, -9.924, -2.005], [-8.019, -5.671, -2.005], [-10.024, -9.924, -2.005], [-6.015, -8.506, 0.0], [-4.01, -1.418, 0.0], [-10.024, -8.506, 0.0], [-8.019, -1.418, 0.0], [-2.005, -2.835, 0.0], [-4.01, -7.088, 0.0], [-6.015, -2.835, 0.0], [-8.019, -7.088, 0.0], [-4.01, -5.671, 2.005], [-6.015, -9.924, 2.005], [-8.019, -5.671, 2.005], [-10.024, -9.924, 2.005], [0.0, 0.0, 2.005], [-2.005, -4.253, 2.005], [-4.01, 0.0, 2.005], [-6.015, -4.253, 2.005], [-2.005, -2.835, 4.01], [-4.01, -7.088, 4.01], [-6.015, -2.835, 4.01], [-8.019, -7.088, 4.01], [-10.024, -8.506, 4.01], [-8.019, -1.418, 4.01], [-6.015, -8.506, 4.01], [-4.01, -1.418, 4.01], [0.0, 0.0, 6.015], [-2.005, -4.253, 6.015], [-4.01, 0.0, 6.015], [-6.015, -4.253, 6.015], [-8.019, -5.671, 6.015], [-10.024, -9.924, 6.015], [-4.01, -5.671, 6.015], [-6.015, -9.924, 6.015], [-8.047, -1.452, 7.987], [-8.034, -7.089, 8.024], [-4.002, -7.053, 8.04], [-3.997, -1.441, 8.042], [-10.034, -8.475, 7.985], [-6.024, -8.482, 8.012], [-6.022, -2.836, 8.016], [-2.0, -2.886, 8.063], [-8.074, 0.084, 9.862], [-10.046, -9.976, 9.902], [-3.93, -5.581, 10.028], [-4.024, -0.002, 10.054], [-7.972, -5.764, 10.085], [-6.022, -4.315, 9.988], [-6.058, -9.884, 10.029], [-1.882, -4.216, 10.187], [-4.134, -1.596, 11.921], [-3.955, -6.985, 11.99], [-7.797, -1.051, 12.0], [-6.003, -8.413, 12.002], [-1.881, -2.522, 12.036], [-6.27, -3.05, 12.06], [-10.492, -8.954, 12.056], [-8.341, -7.395, 12.096], [-8.543, -6.132, 14.152], [-8.5, -10.751, 14.286], [-5.909, -10.771, 14.288], [-1.873, -4.015, 14.278], [-11.195, -10.769, 14.322], [-4.502, -3.993, 14.35], [-5.896, -6.19, 14.362], [-3.194, -1.679, 14.408], [-7.171, -8.506, 14.401], [-8.549, -1.712, 14.389], [-3.236, -6.263, 14.441], [-4.536, -8.522, 14.426], [-7.149, -3.918, 14.445], [-9.837, -8.464, 14.47], [-5.832, -1.674, 14.461], [-7.206, -6.232, 16.642], [-3.162, -3.955, 16.633], [-7.189, -10.761, 16.64], [-4.496, -10.765, 16.553], [-9.881, -10.766, 16.566], [-3.177, -8.506, 16.654], [-7.193, -1.679, 16.655], [-5.866, -3.961, 16.597], [-8.516, -3.963, 16.587], [-9.866, -6.227, 16.595], [-4.511, -6.229, 16.604], [-5.879, -8.494, 16.612], [-1.852, -1.69, 16.618], [-4.485, -1.692, 16.617], [-8.495, -8.495, 16.621], [-8.509, -6.23, 18.864], [-4.497, -3.965, 18.855], [-8.508, -1.692, 18.862], [-8.509, -10.767, 18.863], [-4.499, -8.5, 18.866], [-5.878, -6.23, 18.857], [-1.854, -3.965, 18.858], [-5.872, -1.692, 18.858], [-5.866, -10.766, 18.861], [-9.88, -8.5, 18.864], [-3.18, -6.228, 18.869], [-7.189, -3.959, 18.868], [-3.177, -1.694, 18.869], [-11.198, -10.765, 18.867], [-7.189, -8.5, 18.874], [-8.504, -8.501, 21.112], [-4.501, -6.235, 21.113], [-8.509, -3.97, 21.109], [-4.495, -1.695, 21.107], [-4.498, -10.766, 21.114], [-5.87, -8.501, 21.115], [-9.876, -6.234, 21.117], [-5.87, -3.969, 21.105], [-1.866, -1.695, 21.111], [-9.874, -10.767, 21.112], [-3.176, -8.5, 21.112], [-7.188, -6.232, 21.117], [-3.178, -3.959, 21.114], [-7.191, -1.697, 21.11], [-7.186, -10.772, 21.12]]}, "structure_relaxed_in_r2scan": {"lattice_angstrom": [[-8.019, 0.0, 0.0], [-4.01, -11.341, 0.0], [2.113, -3.711, 41.98]], "species": ["Si", "Si", "Si", "Si", "Si", "Si", "Si", "Si", "W", "Si", "Si", "W", "W", "W", "W", "Si", "Si", "Si", "W", "Si", "Si", "Si", "W", "W", "W", "Si", "Si", "W", "Si", "Si", "As", "Ga", "Ga", "Ga", "Ga", "As", "As", "As", "As", "Ga", "Ga", "Ga", "As", "As", "As", "Ga", "As", "As", "As", "As", "Ga", "Ga", "Ga", "Ga", "Ga", "Ga", "Ga", "Ga", "As", "As", "As", "As", "Ga", "As", "Ga", "As", "Ga", "As", "Ga", "As", "Ga", "As", "Ga", "As", "Ga", "As", "Ga", "As", "Ga", "As", "Ga", "As", "Ga", "As", "Ga", "As", "Ga", "As", "Ga", "As", "Ga", "As", "Ga", "As", "Ga", "As", "Ga", "As", "Ga", "As", "Ga", "As", "Ga", "As", "Ga", "As", "Ga", "As", "Ga", "As", "Ga", "As", "Ga", "As", "Ga", "As", "Ga", "As", "As", "As", "As", "As", "Ga", "Ga", "Ga", "Ga", "Ga", "As", "Ga", "Ga", "Ga", "As", "As", "As", "As", "As", "As", "Ga", "Ga", "Ga", "Ga", "As", "Si", "Si", "Si", "Si", "W", "Si", "Si", "W", "W", "Si", "W", "Si", "W", "Si", "Si", "W", "W", "W", "Si", "Si", "W", "W", "Si", "Si", "Si", "Si", "Si", "Si", "Si", "Si", "Si", "Si", "Si", "Si", "Si", "Si", "Si", "Si", "Si", "Si", "W", "W", "W", "W", "W", "Si", "Si", "Si", "Si", "Si", "Si", "Si", "Si", "Si", "Si", "W", "W", "W", "W", "W"], "cartesian_positions_angstrom": [[-3.932, -9.345, -18.652], [-6.572, -9.34, -18.641], [-3.915, -4.816, -18.633], [-6.556, -4.814, -18.626], [-6.573, -0.304, -18.606], [-3.946, -0.284, -18.567], [-2.566, -7.066, -18.584], [-7.937, -2.547, -18.552], [-9.259, -4.792, -18.64], [-2.567, -2.53, -18.564], [-7.926, -7.069, -18.573], [-1.233, -0.289, -18.605], [-5.256, -2.557, -18.605], [-5.234, -7.072, -18.631], [-9.274, -9.353, -18.571], [-7.894, -4.796, -16.484], [-7.83, -9.3, -16.439], [-2.609, -0.278, -16.374], [-5.285, -9.361, -16.479], [-7.886, -0.254, -16.418], [-2.588, -4.864, -16.413], [-10.751, -9.293, -16.406], [-5.229, -4.853, -16.424], [-5.236, -0.27, -16.356], [-9.217, -7.047, -16.392], [-6.541, -7.079, -16.326], [-3.976, -2.546, -16.35], [-1.293, -2.538, -16.308], [-6.567, -2.514, -16.042], [-3.968, -7.102, -16.285], [-9.372, -9.257, -14.507], [-0.766, -0.953, -14.132], [-3.965, -0.17, -14.067], [-4.119, -5.203, -14.048], [-8.523, -5.757, -14.113], [-2.016, -3.851, -13.946], [-5.793, -10.073, -14.004], [-6.427, -4.056, -14.123], [-3.997, -6.965, -12.226], [-5.95, -8.504, -12.122], [-5.919, -2.885, -11.969], [-9.964, -8.354, -12.076], [-4.005, -1.375, -11.94], [-7.929, -1.488, -11.919], [-7.932, -7.016, -12.064], [-1.987, -2.756, -11.785], [-10.042, -9.845, -10.093], [-5.966, -4.293, -9.99], [-6.007, -9.858, -10.052], [-2.006, -4.307, -9.944], [-3.992, -5.734, -10.056], [-8.023, 0.064, -10.034], [-4.025, 0.093, -10.002], [-7.986, -5.669, -10.011], [-10.019, -8.494, -8.021], [-5.998, -2.823, -8.013], [-6.006, -8.504, -8.009], [-1.998, -2.816, -7.997], [-4.004, -7.099, -8.022], [-8.005, -1.396, -8.041], [-4.005, -1.386, -8.031], [-8.009, -7.091, -8.016], [-8.019, -5.671, -6.015], [-10.024, -9.924, -6.015], [-4.01, -5.671, -6.015], [-6.015, -9.924, -6.015], [-4.01, 0.0, -6.015], [-6.015, -4.253, -6.015], [0.0, 0.0, -6.015], [-2.005, -4.253, -6.015], [-6.015, -2.835, -4.01], [-8.019, -7.088, -4.01], [-2.005, -2.835, -4.01], [-4.01, -7.088, -4.01], [-6.015, -8.506, -4.01], [-4.01, -1.418, -4.01], [-10.024, -8.506, -4.01], [-8.019, -1.418, -4.01], [-4.01, 0.0, -2.005], [-6.015, -4.253, -2.005], [0.0, 0.0, -2.005], [-2.005, -4.253, -2.005], [-4.01, -5.671, -2.005], [-6.015, -9.924, -2.005], [-8.019, -5.671, -2.005], [-10.024, -9.924, -2.005], [-6.015, -8.506, 0.0], [-4.01, -1.418, 0.0], [-10.024, -8.506, 0.0], [-8.019, -1.418, 0.0], [-2.005, -2.835, 0.0], [-4.01, -7.088, 0.0], [-6.015, -2.835, 0.0], [-8.019, -7.088, 0.0], [-4.01, -5.671, 2.005], [-6.015, -9.924, 2.005], [-8.019, -5.671, 2.005], [-10.024, -9.924, 2.005], [0.0, 0.0, 2.005], [-2.005, -4.253, 2.005], [-4.01, 0.0, 2.005], [-6.015, -4.253, 2.005], [-2.005, -2.835, 4.01], [-4.01, -7.088, 4.01], [-6.015, -2.835, 4.01], [-8.019, -7.088, 4.01], [-10.024, -8.506, 4.01], [-8.019, -1.418, 4.01], [-6.015, -8.506, 4.01], [-4.01, -1.418, 4.01], [0.0, 0.0, 6.015], [-2.005, -4.253, 6.015], [-4.01, 0.0, 6.015], [-6.015, -4.253, 6.015], [-8.019, -5.671, 6.015], [-10.024, -9.924, 6.015], [-4.01, -5.671, 6.015], [-6.015, -9.924, 6.015], [-8.051, -1.435, 7.992], [-8.056, -7.086, 8.007], [-4.027, -7.046, 8.033], [-4.004, -1.425, 8.055], [-10.058, -8.47, 7.99], [-6.049, -8.475, 8.007], [-6.026, -2.833, 8.028], [-2.007, -2.867, 8.056], [-8.125, 0.12, 9.864], [-10.063, -9.966, 9.899], [-3.952, -5.573, 10.027], [-4.05, -0.002, 10.097], [-7.969, -5.789, 10.084], [-6.042, -4.302, 10.0], [-6.106, -9.833, 10.035], [-1.892, -4.22, 10.149], [-4.218, -1.637, 11.918], [-3.946, -6.976, 11.997], [-7.875, -1.062, 11.973], [-6.018, -8.318, 11.988], [-1.97, -2.536, 12.002], [-6.4, -3.048, 12.069], [-10.587, -9.008, 12.074], [-8.398, -7.377, 12.165], [-8.526, -6.086, 14.152], [-8.443, -10.794, 14.261], [-5.876, -10.799, 14.296], [-1.846, -4.019, 14.212], [-11.171, -10.783, 14.317], [-4.459, -4.013, 14.349], [-5.862, -6.2, 14.341], [-3.14, -1.714, 14.409], [-7.143, -8.562, 14.371], [-8.48, -1.754, 14.381], [-3.206, -6.266, 14.463], [-4.518, -8.535, 14.363], [-7.103, -3.947, 14.465], [-9.825, -8.489, 14.44], [-5.771, -1.699, 14.392], [-7.167, -6.273, 16.62], [-3.115, -3.97, 16.622], [-7.145, -10.801, 16.62], [-4.455, -10.786, 16.532], [-9.838, -10.791, 16.535], [-3.146, -8.534, 16.637], [-7.14, -1.7, 16.645], [-5.815, -3.99, 16.582], [-8.476, -3.982, 16.58], [-9.827, -6.26, 16.577], [-4.483, -6.249, 16.586], [-5.833, -8.528, 16.575], [-1.798, -1.713, 16.608], [-4.452, -1.724, 16.59], [-8.464, -8.527, 16.592], [-8.471, -6.252, 18.856], [-4.457, -3.987, 18.851], [-8.466, -1.715, 18.853], [-8.47, -10.792, 18.844], [-4.463, -8.525, 18.853], [-5.834, -6.257, 18.848], [-1.815, -3.992, 18.852], [-5.828, -1.716, 18.85], [-5.824, -10.792, 18.842], [-9.84, -8.522, 18.842], [-3.143, -6.25, 18.875], [-7.147, -3.989, 18.87], [-3.138, -1.722, 18.878], [-11.158, -10.788, 18.871], [-7.148, -8.526, 18.867], [-8.467, -8.518, 21.095], [-4.464, -6.256, 21.111], [-8.473, -3.991, 21.108], [-4.455, -1.718, 21.107], [-4.46, -10.791, 21.107], [-5.83, -8.52, 21.106], [-9.842, -6.258, 21.135], [-5.832, -3.993, 21.116], [-1.824, -1.72, 21.112], [-9.833, -10.791, 21.1], [-3.138, -8.524, 21.108], [-7.15, -6.25, 21.122], [-3.137, -3.982, 21.132], [-7.154, -1.724, 21.112], [-7.146, -10.799, 21.125]]}}, {"contact_face": "(001)", "contact_strains_percent": [3.9, -3.6], "area_angstrom2": 113.7, "formula": "As71Ga70Si87W44", "electron_barrier_eV": 0.57, "hole_barrier_eV": 0.65, "interface_energy_J_per_m2": 1.96, "k_mesh": [4, 2, 1], "largest_force_eV_per_angstrom": 0.108, "relaxation_settled": true, "thickest_mixed_layer_angstrom": 0.0, "contact_atoms": 131, "contact_atoms_over_3.6_angstrom_from_the_semiconductors": 103, "structure_from_the_learned_potential": {"lattice_angstrom": [[-8.019, 5.671, 0.0], [-4.01, -11.341, 0.0], [-2.948, -4.352, 44.945]], "species": ["Si", "Si", "Si", "Si", "Si", "Si", "Si", "Si", "Si", "Si", "Si", "W", "W", "W", "W", "W", "W", "W", "W", "W", "W", "W", "Si", "Si", "Si", "Si", "Si", "Si", "Si", "Si", "Si", "Si", "Si", "Ga", "As", "Ga", "As", "As", "Ga", "Ga", "As", "As", "Ga", "Ga", "Ga", "As", "As", "Ga", "Ga", "As", "Ga", "As", "As", "As", "As", "As", "As", "As", "Ga", "Ga", "Ga", "Ga", "Ga", "Ga", "Ga", "Ga", "Ga", "Ga", "As", "As", "As", "As", "As", "Ga", "As", "Ga", "As", "Ga", "As", "Ga", "As", "Ga", "As", "Ga", "As", "Ga", "As", "Ga", "As", "Ga", "As", "Ga", "As", "Ga", "As", "Ga", "As", "Ga", "As", "Ga", "As", "Ga", "As", "Ga", "As", "Ga", "As", "Ga", "As", "Ga", "As", "Ga", "As", "Ga", "As", "Ga", "As", "Ga", "As", "Ga", "As", "Ga", "As", "Ga", "As", "Ga", "As", "Ga", "As", "Ga", "As", "Ga", "As", "Ga", "As", "Ga", "As", "Ga", "As", "Ga", "As", "Ga", "As", "As", "As", "As", "As", "As", "Ga", "Ga", "Ga", "Ga", "Ga", "Ga", "Ga", "Ga", "As", "As", "Ga", "As", "As", "Ga", "As", "As", "As", "As", "As", "Ga", "As", "Ga", "Ga", "Ga", "Ga", "As", "Si", "Si", "Si", "Si", "Si", "Si", "Si", "Si", "Si", "Si", "W", "W", "W", "W", "W", "W", "W", "W", "W", "W", "W", "Si", "Si", "Si", "Si", "Si", "Si", "Si", "Si", "Si", "Si", "Si", "Si", "Si", "Si", "Si", "Si", "Si", "Si", "Si", "Si", "Si", "Si", "W", "W", "W", "W", "W", "W", "W", "W", "W", "W", "W", "Si", "Si", "Si", "Si", "Si", "Si", "Si", "Si", "Si", "Si", "Si", "Si", "Si", "Si", "Si", "Si", "Si", "Si", "Si", "Si", "Si", "Si", "W", "W", "W", "W", "W", "W", "W", "W", "W", "W", "W", "Si", "Si", "Si", "Si", "Si", "Si", "Si", "Si", "Si", "Si", "Si"], "cartesian_positions_angstrom": [[-9.408, -4.572, -18.9], [-2.442, -3.019, -18.894], [-8.643, 0.078, -18.895], [-5.758, -9.715, -18.891], [-6.102, 2.126, -18.893], [-5.012, -5.081, -18.887], [-4.264, -0.437, -18.892], [-6.82, -2.505, -18.888], [-7.925, 4.718, -18.884], [-7.571, -7.15, -18.874], [-3.194, -7.655, -18.873], [-7.227, -4.836, -17.673], [-11.608, -4.293, -17.657], [-2.807, -5.332, -17.646], [-6.441, -0.201, -17.644], [-8.273, 2.388, -17.64], [-3.925, 1.889, -17.637], [-4.622, -2.762, -17.631], [-2.089, -0.708, -17.624], [-9.012, -2.247, -17.628], [-9.763, -6.877, -17.617], [-5.391, -7.379, -17.599], [-8.614, 0.002, -16.342], [-9.455, -4.48, -16.323], [-4.255, -0.469, -16.314], [-5.774, -9.684, -16.302], [-5.045, -5.021, -16.295], [-6.099, 2.136, -16.294], [-6.827, -2.644, -16.289], [-7.925, 4.705, -16.294], [-2.409, -3.079, -16.281], [-3.161, -7.618, -16.275], [-7.588, -7.096, -16.248], [-3.626, -6.052, -14.348], [-6.264, -4.035, -14.287], [-7.863, -5.982, -14.041], [-2.223, -4.017, -13.986], [-9.896, -4.584, -13.97], [-8.168, 0.286, -13.987], [-7.978, 5.432, -13.979], [-6.056, 1.538, -13.95], [-1.923, 1.264, -13.942], [-4.074, 0.047, -13.965], [-9.98, -2.873, -12.127], [-6.021, -2.796, -12.113], [-8.05, -1.362, -12.143], [-3.975, -7.112, -12.131], [-5.935, -8.561, -12.013], [-5.99, 2.889, -11.937], [-4.065, -1.354, -11.978], [-2.089, -2.768, -11.919], [-7.92, -7.164, -11.933], [-8.034, 4.199, -11.911], [-6.01, -4.238, -10.094], [-10.001, -4.25, -10.065], [-2.024, -4.276, -10.008], [-6.028, 1.408, -9.995], [-1.979, 1.396, -9.997], [-4.015, -5.692, -10.087], [-8.033, -0.018, -10.055], [-7.993, -5.664, -10.008], [-7.998, 5.677, -9.98], [-4.022, 0.028, -9.973], [-6.01, -2.846, -8.043], [-10.021, -2.838, -8.038], [-2.005, -2.84, -8.013], [-6.007, -8.499, -8.013], [-6.016, 2.84, -8.006], [-4.009, -7.082, -8.048], [-8.017, -1.423, -8.037], [-8.015, -7.086, -8.011], [-4.008, -1.426, -8.006], [-8.015, 4.246, -7.998], [-4.01, 0.0, -6.015], [-6.015, -4.253, -6.015], [-8.019, -5.671, -6.015], [-6.015, 1.418, -6.015], [-4.01, -11.341, -6.015], [-2.005, -4.253, -6.015], [-4.01, -5.671, -6.015], [-2.005, 1.418, -6.015], [-8.019, 0.0, -6.015], [-10.024, -4.253, -6.015], [-6.015, -8.506, -4.01], [-4.01, -1.418, -4.01], [-6.015, -2.835, -4.01], [-8.019, -7.088, -4.01], [-10.024, -2.835, -4.01], [-8.019, 4.253, -4.01], [-2.005, -2.835, -4.01], [-4.01, -7.088, -4.01], [-6.015, 2.835, -4.01], [-8.019, -1.418, -4.01], [-4.01, -5.671, -2.005], [-2.005, 1.418, -2.005], [-4.01, 0.0, -2.005], [-6.015, -4.253, -2.005], [-8.019, 0.0, -2.005], [-10.024, -4.253, -2.005], [0.0, 0.0, -2.005], [-2.005, -4.253, -2.005], [-8.019, -5.671, -2.005], [-6.015, 1.418, -2.005], [-2.005, -2.835, 0.0], [-4.01, -7.088, 0.0], [-6.015, -8.506, 0.0], [-4.01, -1.418, 0.0], [-6.015, 2.835, 0.0], [-8.019, -1.418, 0.0], [-10.024, -2.835, 0.0], [-8.019, 4.253, 0.0], [-6.015, -2.835, 0.0], [-8.019, -7.088, 0.0], [0.0, 0.0, 2.005], [-2.005, -4.253, 2.005], [-4.01, -5.671, 2.005], [-6.015, -9.924, 2.005], [-8.019, -5.671, 2.005], [-6.015, 1.418, 2.005], [-8.019, 0.0, 2.005], [-10.024, -4.253, 2.005], [-4.01, 0.0, 2.005], [-6.015, -4.253, 2.005], [-10.024, -2.835, 4.01], [-8.019, 4.253, 4.01], [-2.005, -2.835, 4.01], [-4.01, -7.088, 4.01], [-6.015, -2.835, 4.01], [-8.019, -7.088, 4.01], [-6.015, 2.835, 4.01], [-8.019, -1.418, 4.01], [-6.015, -8.506, 4.01], [-4.01, -1.418, 4.01], [-8.019, 0.0, 6.015], [-10.024, -4.253, 6.015], [0.0, 0.0, 6.015], [-2.005, -4.253, 6.015], [-4.01, 0.0, 6.015], [-6.015, -4.253, 6.015], [-8.019, -5.671, 6.015], [-6.015, 1.418, 6.015], [-4.01, -5.671, 6.015], [-2.005, 1.418, 6.015], [-8.031, 4.225, 7.988], [-4.06, -1.425, 8.003], [-7.972, -7.104, 8.014], [-8.03, -1.416, 8.031], [-3.997, -7.051, 8.094], [-6.008, 2.87, 7.981], [-5.971, -8.495, 7.996], [-2.057, -2.813, 8.003], [-10.018, -2.833, 8.024], [-6.033, -2.884, 8.084], [-4.066, 0.091, 9.918], [-8.126, 0.116, 9.95], [-7.98, 5.654, 9.964], [-1.974, 1.337, 9.905], [-9.922, -4.383, 9.933], [-7.92, -5.748, 10.061], [-6.076, 1.45, 9.946], [-2.094, -4.145, 10.058], [-3.985, -5.685, 10.202], [-6.021, -4.21, 10.214], [-8.013, 4.244, 11.964], [-7.875, -7.349, 11.968], [-4.154, -1.171, 11.985], [-8.331, -1.152, 11.995], [-6.023, 2.758, 11.984], [-3.83, -7.506, 12.009], [-2.149, -2.643, 11.996], [-6.226, -2.471, 12.018], [-5.902, -8.85, 12.015], [-9.794, -3.206, 12.031], [-5.037, -5.05, 14.166], [-9.426, -4.422, 14.242], [-8.633, -0.059, 14.279], [-4.284, -0.446, 14.313], [-7.974, 4.768, 14.311], [-5.78, -9.687, 14.304], [-7.644, -7.065, 14.338], [-6.11, 2.136, 14.321], [-3.28, -7.549, 14.356], [-2.453, -3.031, 14.356], [-6.838, -2.544, 14.381], [-3.601, -9.927, 15.637], [-8.3, 2.403, 15.652], [-3.947, 1.911, 15.652], [-2.832, -5.308, 15.655], [-6.471, -0.17, 15.657], [-7.244, -4.793, 15.661], [-9.802, -6.837, 15.66], [-2.119, -0.67, 15.662], [-9.056, -2.222, 15.682], [-4.647, -2.751, 15.687], [-5.442, -7.35, 15.686], [-9.431, -4.539, 16.894], [-5.035, -5.053, 16.905], [-8.666, 0.105, 16.907], [-6.123, 2.169, 16.906], [-7.963, 4.739, 16.909], [-5.772, -9.687, 16.906], [-4.299, -0.413, 16.92], [-7.618, -7.113, 16.919], [-2.465, -2.989, 16.919], [-3.231, -7.63, 16.921], [-6.858, -2.473, 16.925], [-2.121, -0.666, 18.218], [-4.668, -2.741, 18.222], [-2.849, -5.312, 18.214], [-5.415, -7.362, 18.218], [-3.946, 1.908, 18.217], [-6.491, -0.156, 18.216], [-7.232, -4.794, 18.214], [-9.788, -6.85, 18.213], [-8.311, 2.42, 18.213], [-9.052, -2.219, 18.22], [-11.607, -4.276, 18.212], [-5.772, -9.688, 19.535], [-4.309, -0.41, 19.536], [-2.483, -2.987, 19.535], [-5.041, -5.049, 19.538], [-7.6, -7.111, 19.534], [-6.133, 2.168, 19.534], [-6.861, -2.472, 19.536], [-9.42, -4.533, 19.532], [-7.958, 4.746, 19.533], [-8.683, 0.105, 19.531], [-3.223, -7.626, 19.533], [-2.123, -0.668, 20.822], [-4.673, -2.732, 20.819], [-2.851, -5.308, 20.817], [-5.407, -7.37, 20.818], [-3.946, 1.909, 20.821], [-6.496, -0.154, 20.82], [-7.228, -4.793, 20.817], [-9.781, -6.855, 20.82], [-8.318, 2.424, 20.818], [-9.05, -2.216, 20.816], [-11.603, -4.277, 20.818], [-5.769, -9.691, 22.153], [-4.313, -0.412, 22.154], [-2.491, -2.989, 22.15], [-5.04, -5.052, 22.147], [-7.592, -7.113, 22.152], [-6.135, 2.165, 22.152], [-6.863, -2.475, 22.149], [-9.413, -4.537, 22.148], [-7.958, 4.744, 22.152], [-8.686, 0.103, 22.148], [-3.217, -7.629, 22.149], [-5.403, -7.369, 23.437], [-3.948, 1.91, 23.441], [-2.129, -0.666, 23.442], [-4.681, -2.728, 23.439], [-7.226, -4.792, 23.436], [-9.779, -6.855, 23.439], [-6.503, -0.153, 23.438], [-9.051, -2.214, 23.436], [-11.599, -4.277, 23.436], [-8.328, 2.426, 23.436], [-2.855, -5.307, 23.436], [-5.766, -9.69, 24.756], [-4.318, -0.408, 24.762], [-2.499, -2.982, 24.75], [-5.036, -5.051, 24.75], [-7.586, -7.117, 24.752], [-6.14, 2.164, 24.746], [-6.866, -2.468, 24.75], [-9.407, -4.54, 24.749], [-7.957, 4.742, 24.75], [-8.69, 0.102, 24.752], [-3.212, -7.626, 24.75]]}, "structure_relaxed_in_r2scan": {"lattice_angstrom": [[-8.019, 5.671, 0.0], [-4.01, -11.341, 0.0], [-2.942, -4.341, 44.916]], "species": ["Si", "Si", "Si", "Si", "Si", "Si", "Si", "Si", "Si", "Si", "Si", "W", "W", "W", "W", "W", "W", "W", "W", "W", "W", "W", "Si", "Si", "Si", "Si", "Si", "Si", "Si", "Si", "Si", "Si", "Si", "Ga", "As", "Ga", "As", "As", "Ga", "Ga", "As", "As", "Ga", "Ga", "Ga", "As", "As", "Ga", "Ga", "As", "Ga", "As", "As", "As", "As", "As", "As", "As", "Ga", "Ga", "Ga", "Ga", "Ga", "Ga", "Ga", "Ga", "Ga", "Ga", "As", "As", "As", "As", "As", "Ga", "As", "Ga", "As", "Ga", "As", "Ga", "As", "Ga", "As", "Ga", "As", "Ga", "As", "Ga", "As", "Ga", "As", "Ga", "As", "Ga", "As", "Ga", "As", "Ga", "As", "Ga", "As", "Ga", "As", "Ga", "As", "Ga", "As", "Ga", "As", "Ga", "As", "Ga", "As", "Ga", "As", "Ga", "As", "Ga", "As", "Ga", "As", "Ga", "As", "Ga", "As", "Ga", "As", "Ga", "As", "Ga", "As", "Ga", "As", "Ga", "As", "Ga", "As", "Ga", "As", "Ga", "As", "Ga", "As", "As", "As", "As", "As", "As", "Ga", "Ga", "Ga", "Ga", "Ga", "Ga", "Ga", "Ga", "As", "As", "Ga", "As", "As", "Ga", "As", "As", "As", "As", "As", "Ga", "As", "Ga", "Ga", "Ga", "Ga", "As", "Si", "Si", "Si", "Si", "Si", "Si", "Si", "Si", "Si", "Si", "W", "W", "W", "W", "W", "W", "W", "W", "W", "W", "W", "Si", "Si", "Si", "Si", "Si", "Si", "Si", "Si", "Si", "Si", "Si", "Si", "Si", "Si", "Si", "Si", "Si", "Si", "Si", "Si", "Si", "Si", "W", "W", "W", "W", "W", "W", "W", "W", "W", "W", "W", "Si", "Si", "Si", "Si", "Si", "Si", "Si", "Si", "Si", "Si", "Si", "Si", "Si", "Si", "Si", "Si", "Si", "Si", "Si", "Si", "Si", "Si", "W", "W", "W", "W", "W", "W", "W", "W", "W", "W", "W", "Si", "Si", "Si", "Si", "Si", "Si", "Si", "Si", "Si", "Si", "Si"], "cartesian_positions_angstrom": [[-9.404, -4.591, -18.889], [-2.448, -3.032, -18.862], [-8.651, 0.076, -18.873], [-5.771, -9.747, -18.878], [-6.112, 2.1, -18.877], [-5.015, -5.103, -18.859], [-4.256, -0.442, -18.866], [-6.826, -2.538, -18.872], [-7.916, 4.707, -18.861], [-7.57, -7.185, -18.851], [-3.193, -7.659, -18.845], [-7.223, -4.882, -17.658], [-11.606, -4.305, -17.65], [-2.822, -5.334, -17.616], [-6.444, -0.204, -17.642], [-8.279, 2.386, -17.618], [-3.936, 1.879, -17.616], [-4.642, -2.767, -17.588], [-2.076, -0.724, -17.603], [-9.007, -2.275, -17.618], [-9.755, -6.9, -17.59], [-5.377, -7.43, -17.558], [-8.622, -0.083, -16.325], [-9.452, -4.469, -16.325], [-4.227, -0.494, -16.284], [-5.813, -9.718, -16.285], [-5.042, -5.058, -16.245], [-6.1, 2.15, -16.269], [-6.873, -2.703, -16.265], [-7.92, 4.665, -16.251], [-2.424, -3.066, -16.237], [-3.12, -7.606, -16.224], [-7.585, -7.132, -16.202], [-3.567, -6.059, -14.388], [-6.308, -4.029, -14.313], [-7.888, -6.021, -14.024], [-2.184, -3.976, -13.972], [-9.901, -4.571, -13.976], [-8.155, 0.271, -14.008], [-7.98, 5.438, -13.973], [-6.051, 1.551, -13.948], [-1.928, 1.266, -13.939], [-4.079, 0.045, -13.964], [-9.99, -2.853, -12.131], [-6.04, -2.814, -12.102], [-8.05, -1.358, -12.139], [-3.98, -7.072, -12.136], [-5.931, -8.535, -12.022], [-6.0, 2.895, -11.924], [-4.081, -1.361, -11.979], [-2.081, -2.732, -11.91], [-7.934, -7.166, -11.904], [-8.027, 4.222, -11.898], [-6.01, -4.239, -10.078], [-10.003, -4.233, -10.064], [-2.019, -4.26, -10.011], [-6.033, 1.411, -9.988], [-1.984, 1.409, -10.007], [-4.008, -5.681, -10.078], [-8.033, -0.016, -10.056], [-8.0, -5.653, -9.993], [-7.996, 5.698, -9.971], [-4.026, 0.032, -9.98], [-6.009, -2.84, -8.039], [-10.022, -2.833, -8.034], [-2.002, -2.837, -8.011], [-6.01, -8.498, -8.017], [-6.019, 2.843, -8.003], [-4.011, -7.08, -8.042], [-8.018, -1.418, -8.033], [-8.02, -7.085, -8.006], [-4.005, -1.421, -8.009], [-8.016, 4.253, -7.998], [-4.01, 0.0, -6.015], [-6.015, -4.253, -6.015], [-8.019, -5.671, -6.015], [-6.015, 1.418, -6.015], [-4.01, -11.341, -6.015], [-2.005, -4.253, -6.015], [-4.01, -5.671, -6.015], [-2.005, 1.418, -6.015], [-8.019, 0.0, -6.015], [-10.024, -4.253, -6.015], [-6.015, -8.506, -4.01], [-4.01, -1.418, -4.01], [-6.015, -2.835, -4.01], [-8.019, -7.088, -4.01], [-10.024, -2.835, -4.01], [-8.019, 4.253, -4.01], [-2.005, -2.835, -4.01], [-4.01, -7.088, -4.01], [-6.015, 2.835, -4.01], [-8.019, -1.418, -4.01], [-4.01, -5.671, -2.005], [-2.005, 1.418, -2.005], [-4.01, 0.0, -2.005], [-6.015, -4.253, -2.005], [-8.019, 0.0, -2.005], [-10.024, -4.253, -2.005], [0.0, 0.0, -2.005], [-2.005, -4.253, -2.005], [-8.019, -5.671, -2.005], [-6.015, 1.418, -2.005], [-2.005, -2.835, 0.0], [-4.01, -7.088, 0.0], [-6.015, -8.506, 0.0], [-4.01, -1.418, 0.0], [-6.015, 2.835, 0.0], [-8.019, -1.418, 0.0], [-10.024, -2.835, 0.0], [-8.019, 4.253, 0.0], [-6.015, -2.835, 0.0], [-8.019, -7.088, 0.0], [0.0, 0.0, 2.005], [-2.005, -4.253, 2.005], [-4.01, -5.671, 2.005], [-6.015, -9.924, 2.005], [-8.019, -5.671, 2.005], [-6.015, 1.418, 2.005], [-8.019, 0.0, 2.005], [-10.024, -4.253, 2.005], [-4.01, 0.0, 2.005], [-6.015, -4.253, 2.005], [-10.024, -2.835, 4.01], [-8.019, 4.253, 4.01], [-2.005, -2.835, 4.01], [-4.01, -7.088, 4.01], [-6.015, -2.835, 4.01], [-8.019, -7.088, 4.01], [-6.015, 2.835, 4.01], [-8.019, -1.418, 4.01], [-6.015, -8.506, 4.01], [-4.01, -1.418, 4.01], [-8.019, 0.0, 6.015], [-10.024, -4.253, 6.015], [0.0, 0.0, 6.015], [-2.005, -4.253, 6.015], [-4.01, 0.0, 6.015], [-6.015, -4.253, 6.015], [-8.019, -5.671, 6.015], [-6.015, 1.418, 6.015], [-4.01, -5.671, 6.015], [-2.005, 1.418, 6.015], [-8.035, 4.231, 7.991], [-4.06, -1.417, 8.001], [-7.978, -7.096, 8.02], [-8.029, -1.407, 8.034], [-3.998, -7.047, 8.089], [-6.01, 2.88, 7.974], [-5.974, -8.484, 7.986], [-2.058, -2.812, 8.004], [-10.019, -2.825, 8.016], [-6.032, -2.876, 8.076], [-4.073, 0.109, 9.906], [-8.123, 0.142, 9.946], [-7.982, 5.668, 9.965], [-1.976, 1.348, 9.894], [-9.933, -4.371, 9.925], [-7.923, -5.735, 10.069], [-6.078, 1.471, 9.944], [-2.102, -4.137, 10.062], [-3.99, -5.684, 10.201], [-6.016, -4.206, 10.195], [-8.022, 4.263, 11.971], [-7.87, -7.343, 11.977], [-4.153, -1.126, 11.981], [-8.29, -1.145, 11.979], [-6.03, 2.774, 11.991], [-3.842, -7.477, 12.026], [-2.163, -2.631, 12.009], [-6.182, -2.532, 12.057], [-5.901, -8.865, 12.014], [-9.769, -3.192, 12.028], [-5.029, -4.956, 14.091], [-9.4, -4.345, 14.195], [-8.653, -0.129, 14.224], [-4.291, -0.369, 14.278], [-8.006, 4.753, 14.311], [-5.776, -9.796, 14.25], [-7.667, -7.096, 14.344], [-6.076, 2.13, 14.301], [-3.225, -7.559, 14.362], [-2.438, -3.056, 14.346], [-6.887, -2.616, 14.375], [-3.583, -9.971, 15.624], [-8.292, 2.39, 15.659], [-3.926, 1.903, 15.634], [-2.825, -5.299, 15.621], [-6.479, -0.143, 15.646], [-7.24, -4.852, 15.634], [-9.804, -6.823, 15.667], [-2.136, -0.68, 15.65], [-9.057, -2.233, 15.683], [-4.664, -2.742, 15.658], [-5.419, -7.375, 15.67], [-9.417, -4.546, 16.883], [-5.031, -5.067, 16.878], [-8.674, 0.096, 16.89], [-6.104, 2.187, 16.897], [-7.98, 4.702, 16.911], [-5.764, -9.706, 16.887], [-4.302, -0.395, 16.907], [-7.616, -7.136, 16.918], [-2.468, -2.994, 16.905], [-3.221, -7.637, 16.917], [-6.859, -2.478, 16.913], [-2.122, -0.676, 18.215], [-4.666, -2.752, 18.211], [-2.847, -5.318, 18.204], [-5.41, -7.371, 18.21], [-3.94, 1.899, 18.213], [-6.495, -0.163, 18.211], [-7.227, -4.802, 18.209], [-9.784, -6.856, 18.212], [-8.309, 2.41, 18.206], [-9.048, -2.225, 18.22], [-11.599, -4.287, 18.208], [-5.768, -9.7, 19.525], [-4.307, -0.42, 19.523], [-2.482, -2.995, 19.517], [-5.038, -5.06, 19.521], [-7.592, -7.126, 19.523], [-6.13, 2.155, 19.528], [-6.854, -2.484, 19.516], [-9.414, -4.542, 19.524], [-7.952, 4.74, 19.528], [-8.68, 0.095, 19.521], [-3.223, -7.639, 19.518], [-2.122, -0.676, 20.812], [-4.67, -2.741, 20.807], [-2.849, -5.317, 20.805], [-5.404, -7.38, 20.809], [-3.942, 1.901, 20.812], [-6.495, -0.157, 20.808], [-7.226, -4.805, 20.806], [-9.776, -6.864, 20.811], [-8.319, 2.416, 20.806], [-9.048, -2.223, 20.806], [-11.597, -4.288, 20.808], [-5.765, -9.695, 22.144], [-4.311, -0.423, 22.146], [-2.486, -2.996, 22.142], [-5.037, -5.057, 22.139], [-7.588, -7.12, 22.146], [-6.131, 2.155, 22.143], [-6.859, -2.483, 22.139], [-9.411, -4.541, 22.142], [-7.954, 4.737, 22.145], [-8.682, 0.094, 22.14], [-3.217, -7.633, 22.143], [-5.403, -7.377, 23.431], [-3.942, 1.897, 23.438], [-2.126, -0.674, 23.432], [-4.676, -2.736, 23.429], [-7.221, -4.802, 23.431], [-9.772, -6.864, 23.428], [-6.497, -0.166, 23.429], [-9.044, -2.218, 23.421], [-11.596, -4.284, 23.428], [-8.323, 2.412, 23.426], [-2.853, -5.317, 23.422], [-5.762, -9.7, 24.745], [-4.309, -0.413, 24.748], [-2.493, -2.986, 24.737], [-5.031, -5.062, 24.739], [-7.586, -7.126, 24.743], [-6.135, 2.159, 24.732], [-6.866, -2.477, 24.735], [-9.408, -4.551, 24.738], [-7.955, 4.735, 24.734], [-8.684, 0.096, 24.74], [-3.213, -7.63, 24.739]]}}], "notes_on_the_results": {"notes": ["the calculated gap is 0.2 to 0.4 eV narrower than the measured one"]}, "run_times": ["structure search with the learned potential PET-MAD, 6 runs (194 to 272 atoms): 623 to 1,467 s each on 16 vCPUs (AMD EPYC, Intel Xeon).", "r²SCAN relaxation in our DFT code, 2 runs (194 to 202 atoms): 343 to 841 s each on 16 vCPUs (AMD EPYC).", "r²SCAN single point in our DFT code (194 atoms): 218 s on 60 vCPUs (AMD EPYC).", "r²SCAN relaxation in our DFT code, 2 runs (228 to 272 atoms): 461 to 1,538 s each on 60 vCPUs (AMD EPYC, Intel Xeon).", "r²SCAN single point in our DFT code, 3 runs (202 to 272 atoms): 135 to 441 s each on 60 vCPUs (AMD EPYC, Intel Xeon)."]}